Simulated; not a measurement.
{"material": "amorphous SiO₂/largely crystalline HfO₂ with an oxide layer of 50% Gd and 50% Ti", "family": "dipole layers between amorphous silica and largely crystalline hafnia", "design": {"dopant": "Gd", "codopant": "Ti", "share": 50}, "added_cations_1e14_per_cm2": {"Gd": 3.63, "Ti": 3.63}, "method": "Learned potentials made this structure. NEP89 quenched the two films, and PET-MAD relaxed them, and then, with every mass set to 25 u, melted the middle of the stack at 5000 K, held it at 3200 K for 4.5 ps, cooled it to 1400 K in 9 ps and then to 100 K, and relaxed it. r²SCAN in VASP at 420 eV (PAW, Γ point, dipole correction) then relaxed it for up to 12 steps, towards 0.12 eV/Å. Atoms tagged 0 stayed where the potentials put them, and those tagged 2 moved as one body. A threshold shift is the vacuum step of a blank, which is the same stack with a layer of HfO₂, less this stack's. The learned potential is poor for open 4f shells, so it melted Y in place of Gd, and only the DFT relaxation tells the two apart. There Gd is trivalent, with its 4f electrons held in the core, so their levels are left out of the gap. Our DFT code has no PAW file of Eu, Gd or Yb with 4f in the core, so VASP calculated these cells. The undoped ones are our DFT code's.", "check_against_measurements": "This method missed its check: for six elements, differences between mean shifts were 0.32 V off, where 0.25 was allowed and predicting no change gives 0.44. That supports a large change's direction, and not its size. The other quantities are unchecked. Measured with Gd alone, in other stacks: about −0.35 V from a cap of unknown dose, though +0.11 V without the gate's silicon overlayer (Caraveo-Frescas et al., Applied Physics Letters, 2012). Measured with Ti alone, in other stacks: about +0.25 V for 1 nm of its oxide (Maeng et al., Applied Physics Letters 96, 082905, 2010).", "limits": "There is no silicon channel, gate metal or fixed charge, and the layer was put at the interface by hand. The potentials have no explicit long-range electrostatics. PET-MAD's energies favour large dipoles more than r²SCAN's do, so it probably exaggerates differences between layers. The slab's free faces can set its gap. The melt's height is fixed by an assumed volume for each oxide, which the added thickness mostly repeats.", "note": "This is one small glass. Its step scatters from glass to glass by 0.6 to 1.2 V, depending on the layer, so only the mean of many is a prediction. A state's shares are of its weight inside VASP's PAW spheres, and another division would give other shares.", "zero_of_the_shifts": "The blank only adds HfO₂ to HfO₂, which should shift nothing, yet its vacuum step lies 0.26 ± 0.05 V from that of the stack with no layer, for an unknown cause. So the zero of these shifts is unsure by about that much, and those from the blank were mostly more negative than the measured ones.", "threshold_shift_of_all_cells_V": {"mean": -0.309, "standard_error": 0.072, "cells": 126, "mean_from_the_stack_with_no_layer": -0.04}, "r2SCAN": {"vacuum_step_hafnia_less_silica_eV": -1.483, "slab_gap_eV": 2.978, "highest_filled_state_shares": {"O": 0.94, "Si": 0.0, "Hf": 0.06, "Gd": 0.0, "Ti": 0.0}, "lowest_empty_state_shares": {"O": 0.11, "Si": 0.0, "Hf": 0.05, "Gd": 0.0, "Ti": 0.84}, "threshold_shift_V": -0.461, "largest_force_left_eV_per_angstrom": 0.232, "dopants": {"Gd": {"effective_coordination_number": 5.01, "oxygen_bond_angstrom": 2.285, "share_of_its_oxygens_on_Si": 0.39, "share_of_its_oxygens_on_Hf": 0.72}, "Ti": {"effective_coordination_number": 4.01, "oxygen_bond_angstrom": 1.865, "share_of_its_oxygens_on_Si": 0.12, "share_of_its_oxygens_on_Hf": 0.81}}, "Si_O_Si_bridges": 42, "oxygens_on_one_Si": 12, "O_O_bonds": 0}, "structure_from_the_learned_potentials": {"cell_angstrom": [10.5, 10.5, 29.0], "elements": "O O O O O Si Si O Si Si Si Si O O O O O O Si O O O Si O Si Si O Si Si O O O O O O Si O O O O Si O O O O Si Si Si O O O Si Si Si O O O O O O O Si O O O Si O O Si Si O O Hf Hf O Hf Hf O Hf O O O O O Hf O O O O Hf O O Hf Hf Hf Hf Hf O Hf O O Hf Hf O O O O O O O O Hf O O Hf O Hf O O O O O Hf O O Hf O O O O O Hf O O O O Hf O Hf O O O Hf O Gd Ti Gd O Gd O O Ti Ti O O O O O O Gd O O O O O Ti", "tags": "1110001010101101001111000100110001011100111010110101001111011100011100002121211222111211111221211111222121112222222222212111111221222111211212221111111111111111111111", "positions_angstrom": [[7.926, 0.263, 10.417], [1.54, 8.131, 9.971], [0.338, 8.026, 12.415], [3.056, 2.138, 5.252], [9.836, 2.84, 7.545], [6.588, 8.017, 8.502], [9.763, 6.778, 12.372], [6.633, 6.939, 7.298], [3.011, 8.263, 9.36], [5.746, 5.693, 6.81], [4.356, 2.503, 10.912], [9.728, 3.36, 5.991], [9.878, 9.306, 10.197], [3.382, 8.06, 13.134], [7.892, 8.933, 8.347], [3.479, 1.122, 10.864], [4.562, 0.267, 6.42], [6.863, 2.815, 7.485], [6.064, 6.239, 11.094], [9.084, 2.272, 11.619], [7.076, 1.289, 12.868], [6.603, 7.238, 9.919], [1.737, 2.535, 6.086], [1.404, 1.349, 7.162], [3.181, 6.99, 6.665], [0.497, 5.489, 10.088], [0.522, 5.616, 8.494], [4.098, 9.515, 7.286], [0.653, 8.883, 11.067], [0.24, 6.641, 19.179], [2.936, 9.624, 8.438], [5.341, 8.984, 8.175], [10.031, 4.957, 6.116], [1.518, 10.072, 11.746], [1.696, 6.51, 6.264], [0.074, 2.519, 10.976], [4.061, 8.441, 10.588], [1.928, 5.794, 10.741], [3.284, 7.019, 8.3], [5.412, 4.876, 8.171], [2.298, 0.961, 11.965], [0.43, 1.585, 9.696], [4.582, 5.755, 10.663], [1.871, 3.975, 6.855], [1.198, 2.141, 12.07], [6.883, 3.196, 5.89], [3.252, 5.081, 11.306], [9.235, 10.376, 14.533], [3.531, 8.483, 6.164], [3.22, 3.603, 10.636], [0.426, 2.668, 5.13], [4.582, 8.443, 12.126], [5.512, 3.273, 8.285], [0.095, 1.511, 8.118], [9.84, 6.379, 10.792], [6.977, 5.048, 11.612], [0.073, 4.0, 10.478], [10.128, 5.641, 13.437], [6.562, 4.777, 5.761], [3.004, 0.786, 13.416], [5.328, 9.798, 12.544], [8.779, 9.975, 9.221], [9.449, 0.382, 8.02], [4.343, 6.039, 6.085], [8.344, 2.953, 5.283], [8.28, 0.856, 11.898], [5.516, 2.662, 9.787], [5.709, 7.244, 12.398], [0.892, 5.282, 6.956], [4.426, 1.811, 6.043], [4.299, 2.592, 7.466], [5.72, 2.302, 5.195], [7.336, 1.772, 23.44], [0.152, 8.532, 19.768], [2.083, 0.629, 23.859], [0.348, 4.529, 19.238], [3.835, 1.779, 23.439], [5.699, 9.41, 20.106], [9.465, 8.318, 16.489], [2.08, 5.882, 23.867], [0.332, 3.032, 21.861], [9.083, 8.322, 23.808], [0.543, 8.852, 17.776], [2.212, 5.243, 17.8], [2.274, 3.259, 16.916], [5.588, 0.629, 23.862], [9.569, 4.279, 17.356], [3.295, 5.076, 12.884], [3.714, 0.63, 19.144], [7.299, 10.396, 19.161], [1.863, 9.54, 20.238], [0.33, 5.558, 22.052], [3.83, 7.032, 23.437], [1.898, 7.208, 17.483], [9.083, 9.69, 22.33], [5.09, 0.905, 13.692], [7.261, 3.292, 19.634], [4.386, 10.171, 15.266], [8.584, 2.675, 16.769], [9.001, 4.219, 20.133], [9.08, 5.88, 23.87], [0.332, 1.775, 23.44], [5.584, 9.694, 22.334], [6.016, 10.441, 17.558], [5.582, 5.885, 23.866], [5.131, 6.177, 17.962], [5.552, 4.335, 20.199], [2.118, 4.574, 20.278], [7.335, 0.307, 22.042], [5.582, 3.071, 23.814], [9.084, 3.067, 23.822], [2.082, 9.696, 22.331], [2.08, 8.324, 23.803], [0.332, 8.284, 21.85], [7.333, 7.03, 23.439], [0.332, 0.311, 22.044], [9.082, 4.44, 22.347], [7.342, 3.03, 21.861], [5.579, 8.325, 23.809], [6.838, 3.539, 17.517], [3.834, 8.284, 21.851], [0.033, 9.491, 15.052], [10.012, 5.044, 15.364], [3.873, 3.257, 18.572], [0.178, 6.71, 16.397], [3.733, 9.054, 19.729], [5.833, 2.253, 15.096], [7.338, 8.279, 21.852], [3.832, 5.557, 22.054], [3.754, 8.95, 17.663], [3.836, 0.31, 22.046], [5.583, 4.445, 22.344], [2.085, 3.07, 23.814], [8.258, 1.668, 18.636], [3.015, 7.195, 19.339], [8.013, 8.736, 17.847], [0.331, 7.032, 23.436], [8.468, 3.727, 15.006], [3.871, 5.29, 19.245], [9.082, 0.624, 23.86], [6.022, 1.643, 19.904], [7.335, 5.556, 22.053], [2.08, 4.443, 22.343], [3.835, 3.032, 21.857], [4.032, 6.148, 14.491], [4.227, 0.191, 17.039], [7.084, 3.588, 13.162], [0.98, 2.88, 18.352], [5.917, 7.993, 17.204], [5.71, 7.628, 15.105], [4.986, 2.594, 12.406], [7.33, 7.632, 14.271], [5.639, 3.836, 15.986], [6.043, 4.946, 14.626], [3.915, 4.273, 15.966], [8.308, 6.801, 15.55], [8.308, 7.385, 12.742], [9.032, 9.642, 20.141], [2.653, 7.5, 15.683], [2.299, 9.315, 14.455], [9.063, 1.105, 15.543], [1.047, 3.857, 15.48], [2.978, 1.412, 16.6], [8.051, 9.271, 14.941], [9.274, 0.02, 12.912], [4.248, 2.141, 19.942]]}, "structure_after_r2SCAN": {"cell_angstrom": [10.5, 10.5, 29.0], "elements": "O O O O O Si Si O Si Si Si Si O O O O O O Si O O O Si O Si Si O Si Si O O O O O O Si O O O O Si O O O O Si Si Si O O O Si Si Si O O O O O O O Si O O O Si O O Si Si O O Hf Hf O Hf Hf O Hf O O O O O Hf O O O O Hf O O Hf Hf Hf Hf Hf O Hf O O Hf Hf O O O O O O O O Hf O O Hf O Hf O O O O O Hf O O Hf O O O O O Hf O O O O Hf O Hf O O O Hf O Gd Ti Gd O Gd O O Ti Ti O O O O O O Gd O O O O O Ti", "tags": "1110001010101101001111000100110001011100111010110101001111011100011100002121211222111211111221211111222121112222222222212111111221222111211212221111111111111111111111", "positions_angstrom": [[7.841, 0.285, 10.342], [1.516, 8.169, 9.971], [0.224, 7.983, 12.358], [3.056, 2.138, 5.252], [9.836, 2.84, 7.545], [6.588, 8.017, 8.502], [9.524, 6.854, 12.202], [6.633, 6.939, 7.298], [2.987, 8.267, 9.354], [5.746, 5.693, 6.81], [4.258, 2.501, 10.829], [9.728, 3.36, 5.991], [9.85, 9.365, 10.2], [3.241, 8.091, 13.067], [7.892, 8.933, 8.347], [3.351, 1.136, 10.774], [4.562, 0.267, 6.42], [6.863, 2.815, 7.485], [5.972, 6.241, 11.051], [8.984, 2.308, 11.533], [6.972, 1.305, 12.793], [6.554, 7.251, 9.917], [1.737, 2.535, 6.086], [1.404, 1.349, 7.162], [3.181, 6.99, 6.665], [0.403, 5.524, 10.072], [0.522, 5.616, 8.494], [4.098, 9.515, 7.286], [0.605, 8.892, 11.065], [0.013, 6.54, 18.912], [2.936, 9.624, 8.438], [5.341, 8.984, 8.175], [10.031, 4.957, 6.116], [1.434, 10.078, 11.803], [1.696, 6.51, 6.264], [-0.009, 2.561, 10.958], [4.04, 8.472, 10.567], [1.822, 5.827, 10.755], [3.284, 7.019, 8.3], [5.412, 4.876, 8.171], [2.209, 0.993, 11.92], [0.41, 1.63, 9.693], [4.488, 5.786, 10.602], [1.871, 3.975, 6.855], [1.107, 2.168, 12.058], [6.883, 3.196, 5.89], [3.163, 5.076, 11.214], [9.08, 10.426, 14.413], [3.531, 8.483, 6.164], [3.156, 3.625, 10.479], [0.426, 2.668, 5.13], [4.485, 8.455, 12.12], [5.512, 3.273, 8.285], [0.095, 1.511, 8.118], [9.709, 6.458, 10.632], [6.891, 5.067, 11.576], [-0.021, 4.051, 10.496], [9.718, 5.618, 13.202], [6.562, 4.777, 5.761], [2.965, 0.836, 13.338], [5.34, 9.737, 12.569], [8.752, 9.992, 9.204], [9.449, 0.382, 8.02], [4.343, 6.039, 6.085], [8.344, 2.953, 5.283], [8.177, 0.906, 11.81], [5.483, 2.642, 9.772], [5.579, 7.207, 12.385], [0.892, 5.282, 6.956], [4.426, 1.811, 6.043], [4.299, 2.592, 7.466], [5.72, 2.302, 5.195], [6.998, 1.601, 23.113], [-0.176, 8.434, 19.466], [1.745, 0.458, 23.533], [-0.006, 4.472, 18.889], [3.497, 1.608, 23.113], [5.392, 9.271, 19.811], [9.201, 8.284, 16.22], [1.742, 5.711, 23.541], [-0.006, 2.861, 21.534], [8.745, 8.151, 23.482], [0.302, 8.732, 17.525], [1.829, 5.036, 17.487], [1.917, 3.042, 16.536], [5.249, 0.458, 23.536], [9.305, 4.582, 17.145], [3.22, 4.979, 12.786], [3.394, 0.487, 18.901], [7.025, 10.319, 18.936], [1.562, 9.331, 19.929], [-0.008, 5.387, 21.726], [3.492, 6.861, 23.11], [1.541, 7.04, 17.228], [8.745, 9.519, 22.004], [5.014, 0.929, 13.622], [6.958, 3.146, 19.358], [4.292, 10.151, 15.107], [8.709, 2.665, 16.755], [8.693, 4.113, 19.826], [8.742, 5.709, 23.543], [-0.006, 1.604, 23.114], [5.246, 9.522, 22.008], [5.843, 10.396, 17.334], [5.244, 5.714, 23.54], [4.831, 5.717, 17.426], [5.159, 4.14, 19.872], [1.801, 4.354, 19.92], [6.997, 0.136, 21.715], [5.244, 2.9, 23.488], [8.745, 2.896, 23.496], [1.744, 9.525, 22.004], [1.741, 8.152, 23.476], [-0.006, 8.113, 21.524], [6.995, 6.858, 23.113], [-0.006, 0.14, 21.718], [8.744, 4.268, 22.021], [7.004, 2.859, 21.534], [5.241, 8.154, 23.482], [6.759, 3.469, 17.368], [3.495, 8.113, 21.524], [-0.168, 9.488, 14.918], [9.732, 5.03, 15.113], [3.492, 3.039, 18.201], [-0.063, 6.716, 16.025], [3.448, 8.922, 19.435], [5.624, 2.242, 15.042], [6.999, 8.108, 21.526], [3.494, 5.386, 21.727], [3.675, 8.883, 17.42], [3.498, 0.139, 21.72], [5.244, 4.274, 22.018], [1.746, 2.899, 23.488], [8.03, 1.56, 18.491], [2.89, 7.014, 18.931], [7.79, 8.619, 17.634], [-0.007, 6.86, 23.11], [8.304, 3.64, 14.955], [3.524, 5.068, 18.86], [8.743, 0.453, 23.534], [5.695, 1.508, 19.617], [6.996, 5.385, 21.727], [1.742, 4.272, 22.017], [3.496, 2.861, 21.531], [3.829, 6.108, 14.426], [4.048, 0.143, 16.839], [6.931, 3.606, 13.172], [0.254, 2.727, 17.774], [5.71, 7.767, 17.053], [5.483, 7.674, 14.959], [4.863, 2.584, 12.327], [7.048, 7.798, 13.994], [5.345, 3.829, 15.999], [5.822, 4.915, 14.662], [3.545, 4.004, 15.681], [8.029, 6.87, 15.233], [8.13, 7.617, 12.499], [8.725, 9.53, 19.883], [2.439, 7.467, 15.566], [2.141, 9.394, 14.41], [8.965, 1.13, 15.452], [0.667, 3.71, 15.18], [2.53, 1.141, 16.315], [7.835, 9.374, 14.769], [9.19, 0.075, 12.801], [3.931, 2.019, 19.662]]}, "run_times": ["melt and quench of 2 cells with the learned potential PET-MAD, 64 runs (166 atoms): 3,699 to 5,642 s each on 4 vCPUs (AMD EPYC).", "r²SCAN relaxation in VASP, 128 runs (166 atoms): 1,316 to 18,866 s each on 16 vCPUs (AMD EPYC, Intel Xeon).", "HSE06 single point in VASP, 4 runs (166 atoms): 1,279 to 2,992 s each on 16 vCPUs (AMD EPYC, Intel Xeon)."]}